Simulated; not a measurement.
{"title": "Co-reactant's ligand exchange, on α-cristobalite SiO₂(101) with 4.9 single silanols per nm²: first Pd(acac)₂ binds at O–H and loses acac as Hacac; and in this step H₂O replaces the grafted group's acac with OH, releasing Hacac", "sort": "co-reactant's ligand exchange", "process": "Steps of this sort occur in a co-reactant's half-cycle of atomic layer deposition. These molecules and this surface are one of many combinations that were calculated for comparison, and need not be a working process.", "equation": "O–Pd(acac)* + H₂O → O–Pd(OH)* + Hacac", "notation": "A star marks what is bound to the surface. The atoms before a grafted atom count the surface's hydrogens that its ligands have taken, and it may be bonded to more. acac is acetylacetonato.", "surface": "α-cristobalite SiO₂(101) with 4.9 single silanols per nm², carrying the product of O–H* + Pd(acac)₂ → O–Pd(acac)* + Hacac. Its Pd atom is bonded to one O and one OH of the face's own", "molecules": ["Pd(acac)₂, bis(acetylacetonato)palladium", "H₂O, water", "Hacac, acetylacetone (enol)"], "series": [{"series": "on α-cristobalite SiO₂(101) with 4.9 single silanols per nm²: first M(acac)₂ binds at O–H and loses acac as Hacac; and in this step H₂O replaces the grafted group's acac with OH, releasing Hacac", "what_changes": "the central atom M", "here": "Pd"}, {"series": "on α-cristobalite SiO₂(101) with 4.9 single silanols per nm²: first PdL₂ binds at O–H and loses L as HL; and in this step H₂O replaces the grafted group's L with OH, releasing HL", "what_changes": "the ligand L", "here": "acac"}, {"series": "on α-cristobalite SiO₂(101) with 4.9 single silanols per nm²: first Pd(acac)₂ binds at O–H and loses acac as Hacac; and in this step HY replaces the grafted group's acac with Y, releasing Hacac", "what_changes": "the molecule HY", "here": "H₂O"}, {"series": "on α-cristobalite SiO₂(101) with 4.9 single silanols per nm²: first Pd(acac)₂ binds at O–H and loses acac as Hacac; and in this step H₂O replaces the grafted group's acac with OH, releasing Hacac, with or without a helper, whose own adsorption counts in energies from the gas", "what_changes": "the helping molecule", "here": "none"}], "method": {"slab": "The slab was cut from the bulk crystal, with two sheets of tetrahedra. Its lowest layers are held at the bulk's places, and their cut bonds are capped with H. Its top was annealed with the learned potential PET-MAD-S 1.6, and r²SCAN+rVV10 then chose among several forms. The cell has r²SCAN+rVV10's own lattice constants. For this record DFT relaxed all but the 40 held atoms of the slab's 126 (PdSi₃₂C₅H₂₂O₆₆), in a periodic cell of 12.86 by 12.86 Å at 99° (1.63 nm²) that is 27.5 Å high. Any DFT that went into making the slab beforehand, as for its lattice constants, was done in our DFT code, another plane-wave PAW code.", "dft": "Plane-wave PAW DFT in VASP 6.6.1, with a cutoff of 500 eV, the Γ point alone, Gaussian smearing of 0.01 eV and a dipole correction. Each gas is one molecule in a box, at the same cutoff. The PAW datasets are VASP's C_GW_new, H_GW, O_GW_new, Pd_sv_GW and Si, whose projectors are applied in real space on slabs. Structures were converged on r²SCAN+rVV10's own forces, to 0.03 eV/Å unless a doubt says otherwise, by our optimiser, in which a learned potential only chooses the next point. Each energy is then a single point from a fresh start, with its total moment held at a whole number. Where a closed shell on a slab had orbitals that polarise easily, or a narrow gap, a start with opposed moments was tried too, and a triplet if that won, if the gap was narrow or, in r²SCAN+rVV10, if one atom had filled and empty levels close together. A molecule with a small gap was tried at other total moments. Other methods began from r²SCAN+rVV10's moments, and on a slab kept an open shell's total. The lowest state is given, and that search can miss a lower one. The values in HSE06-D3(BJ), rev-vdW-DF2 and RPBE are such single points on r²SCAN+rVV10's structures, and not those methods' own minima or saddles. RPBE has no dispersion term, so can put a state that dispersion binds, as it does a large adsorbed molecule, far too high. Short launches in RPBE start each run, seed its spins, and print the charges of r²SCAN+rVV10's orbitals, which they then hold still. Their energies and forces, of which VASP can warn, aren't used.", "search": "Paths were searched with the potential PET-MAD (PET-MAD-S 1.6, learned from r²SCAN without spin), with D3(BJ) added. From 6 choices of reacting atoms it relaxed 274 poses with the bonds half made, tried to climb from 35 of them to saddles, and drove the bonds from 20 other starts, and found 23 paths, repeats included. The choices were of these sorts: at the grafted Pd, with the molecule's hydrogen going straight to the acac; at the grafted Pd, with the molecule's proton passed on by an OH bonded to one Si; at the grafted Pd, with the molecule's proton passed on by an OH bonded to one Pd and one Si. A second learned potential made 188 further searches for saddles and relaxed 200 poses of the adsorbed gas. 4 of the lowest paths were then tried in DFT. The record gives one that runs downhill from the gas if there is one, and otherwise the lowest, preferring those without side reactions. Each saddle has a negative curvature in DFT, and was followed down on both sides. A lower path, or another reaction altogether, may exist. Any barrier between the gas and the path's start wasn't searched for in DFT.", "clusters": "A value “on a cluster” is the slab's in HSE06-D3(BJ), plus the named method's less HSE06-D3(BJ)'s on C5H20O10PdSi4, which is cut from each structure around the reacting atoms, with H on its 9 cut bonds. A gas is its own cluster. Those runs are PySCF's, all-electron and scalar-relativistic (X2C), with density fitting and no counterpoise correction. The functionals are in x2c-TZVPPall with added diffuse functions, and the VV10 and rVV10 terms are evaluated on densities that were converged without them. Whatever the cluster leaves out, such as most of a molecule's binding by dispersion, stays the hybrid's. As a test of the cut, the change from r²SCAN+rVV10 to HSE06-D3(BJ) in the barrier differs by 0.05 eV between cluster and slab, or 4% of that value. In six other cases, ωB97M-V's values on a cluster lay a mean 0.07 eV (6%) from its values on the whole slab in our DFT code, mostly binding more, and 0.19 eV (25%) for one adsorption.", "zero_point_terms": "They are harmonic, from the vibrations of 14 atoms at and around the reacting bonds, with all the others held. Each is for r²SCAN+rVV10's own states, and needn't suit a method whose value is between others. None is given for a value whose free molecule isn't wholly among those atoms. DFT's are from central differences of 0.03 Å, which soften the turning of an X–H, so that a free H₂'s or HF's reads up to about 200i cm⁻¹. "}, "known_errors": ["This sort of step missed our check against measurements. Against 4 measured apparent activation energies, of silanes with silica's OH and of water with Al–CH₃, with zero-point terms added, r²SCAN+rVV10 was off by 0.27 eV on average (31% of their mean size), and too low in 2. On the same structures the error was 0.26 eV (30%) in HSE06-D3(BJ), 0.28 eV (33%) in rev-vdW-DF2, 0.48 eV (56%) in RPBE. Of 5 differences over 0.3 eV between those cases, r²SCAN+rVV10 had the right sign in 3, and was off by 0.45 eV (55%) on average. One reference was measured in supercritical CO₂, and one is our slope through two measured rates. No barrier of a metal precursor, or on a nitride, was checked. As a rough test of energies, one molecule's ligand exchanges in r²SCAN+rVV10 released this share of a whole cycle's measured heat, which includes the film's condensation: 72% for Al₂O₃. These checks, and any counts of repeated searches, are from calculations in our DFT code, another code. On our DFT code's structures for 81 cases, VASP's barriers and energies differed from that code's by a mean 0.016 eV in r²SCAN+rVV10 (1.4% of their mean size), by 0.009 eV or less in HSE06-D3(BJ) and RPBE (under 1%), and by 0.031 eV in rev-vdW-DF2 (3%). In the 38 quickest of 64 cases that were repeated whole, r²SCAN+rVV10's values differed by a median 0.013 eV (1%). But three of those searches ended with another path or site, and had values up to fourfold, or 1.5 eV, apart.", "In 97 random steps of this kind, searched with one potential, a second search with twice the tries found a path more than 0.1 eV lower, or one with no barrier, in 16, where barriers averaged 0.9 eV. Three slower ones hadn't ended, and neither search can find a mechanism that wasn't among its routes.", "In our DFT code, a finer k-mesh moved barriers and reaction energies by under 0.01 eV on average (under 1%), and by 0.17 eV at most.", "Energies are electronic ones, extrapolated to no smearing, with no zero-point, thermal or entropy terms and no spin–orbit coupling. They hold for this slab and coverage, and the slab's size wasn't varied for this case."], "doubts": ["Some of these results are doubtful; see the notes after them."], "reacting_bonds": {"site_and_mechanism": "at the grafted Pd, with the molecule's proton passed on by an OH bonded to one Si", "bonds_to_form": ["Pd112–O127", "H128–O100", "H103–O119"], "bonds_to_break": ["O127–H128", "O100–H103"], "bonds_free_to_break_or_stay": ["Pd112–O115", "Pd112–O119"]}, "outcome": "One saddle was found on the path. The path's largest rise is from the adsorbed complex to the products apart.", "values": [{"quantity": "barrier", "definition": "The energy of the saddle less that of the adsorbed complex. The path itself starts 0.56 eV above the latter, and no barrier between those two was calculated.", "eV": {"r²SCAN+rVV10": 1.16, "HSE06-D3(BJ)": 1.21, "rev-vdW-DF2": 1.16, "RPBE": 1.48, "ωB97M-V on a cluster": 1.3}, "agreement": "The slab's 3 methods with dispersion span 0.05 eV, or 4% of r²SCAN+rVV10's value.", "zero_point_term_to_add_eV": {"r²SCAN+rVV10": -0.1}}, {"quantity": "saddle's energy from the gas", "definition": "The energy of the saddle less that of the reactants apart. It's negative where the saddle lies below the gas's level.", "eV": {"r²SCAN+rVV10": 0.33, "HSE06-D3(BJ)": 0.44, "rev-vdW-DF2": 0.36, "RPBE": 1.08, "ωB97M-V on a cluster": 0.58}, "agreement": "The slab's 3 methods with dispersion agree on the sign, and span 0.11 eV, or 33% of r²SCAN+rVV10's value. RPBE, without dispersion, has the same sign as r²SCAN+rVV10.", "zero_point_term_to_add_eV": {"r²SCAN+rVV10": 0.01}}, {"quantity": "reverse barrier", "definition": "The energy of the saddle less that of the path's end.", "eV": {"r²SCAN+rVV10": 0.01, "HSE06-D3(BJ)": 0.03, "rev-vdW-DF2": 0.01, "RPBE": 0.03, "ωB97M-V on a cluster": 0.09}, "agreement": "The slab's 3 methods with dispersion span 0.02 eV.", "zero_point_term_to_add_eV": {"r²SCAN+rVV10": -0.1}}, {"quantity": "largest rise", "definition": "Each method's own largest rise from one state to a later one, between the reactants and the products, among the states that it calculated. In r²SCAN+rVV10 it's from the adsorbed complex to the products apart.", "eV": {"r²SCAN+rVV10": 3.34, "HSE06-D3(BJ)": 3.26, "rev-vdW-DF2": 3.19, "RPBE": 2.33, "ωB97M-V on a cluster": 3.3}, "agreement": "The slab's 3 methods with dispersion span 0.15 eV, or 4% of r²SCAN+rVV10's value."}, {"quantity": "adsorption energy", "definition": "The energy of the adsorbed complex less that of the reactants apart. It's negative where the gas binds, before it reacts. Only places near the reacting sites were searched.", "eV": {"r²SCAN+rVV10": -0.83, "HSE06-D3(BJ)": -0.76, "rev-vdW-DF2": -0.79, "RPBE": -0.4, "ωB97M-V on a cluster": -0.72}, "agreement": "The slab's 3 methods with dispersion agree on the sign, and span 0.07 eV, or 8% of r²SCAN+rVV10's value. RPBE, without dispersion, has the same sign as r²SCAN+rVV10.", "zero_point_term_to_add_eV": {"r²SCAN+rVV10": 0.11}}, {"quantity": "reaction energy", "definition": "The energy of the products apart less that of the reactants apart. It's negative where the step releases energy. The surface after was relaxed from this path's end, and may not be in its lowest form.", "eV": {"r²SCAN+rVV10": 2.51, "HSE06-D3(BJ)": 2.49, "rev-vdW-DF2": 2.4, "RPBE": 1.93, "ωB97M-V on a cluster": 2.58}, "agreement": "The slab's 3 methods with dispersion agree on the sign, and span 0.11 eV, or 4% of r²SCAN+rVV10's value. RPBE, without dispersion, has the same sign as r²SCAN+rVV10."}, {"quantity": "reaction energy to the lowest product found", "definition": "The same equation's energy, to the lowest product found, which DFT relaxed from a like state that this or another case had reached on the same face. This case's series take this value. In it Pd112 is bonded to O127, O100, O70 and O98; O127 is bonded to H129 and Pd112.", "eV": {"r²SCAN+rVV10": 1.55, "HSE06-D3(BJ)": 1.58, "rev-vdW-DF2": 1.5, "RPBE": 1.08}, "agreement": "The slab's 3 methods with dispersion agree on the sign, and span 0.08 eV, or 5% of r²SCAN+rVV10's value. RPBE, without dispersion, has the same sign as r²SCAN+rVV10."}, {"quantity": "reaction energy before anything leaves", "definition": "The energy of the path's end less that of the reactants apart.", "eV": {"r²SCAN+rVV10": 0.32, "HSE06-D3(BJ)": 0.41, "rev-vdW-DF2": 0.36, "RPBE": 1.05, "ωB97M-V on a cluster": 0.49}, "agreement": "The slab's 3 methods with dispersion agree on the sign, and span 0.09 eV, or 28% of r²SCAN+rVV10's value. RPBE, without dispersion, has the same sign as r²SCAN+rVV10.", "zero_point_term_to_add_eV": {"r²SCAN+rVV10": 0.1}}, {"quantity": "desorption energy of what leaves", "definition": "The energy of the products apart less that of the path's end. It includes the surface's relaxation afterwards, and no barrier to it was searched for.", "eV": {"r²SCAN+rVV10": 2.19, "HSE06-D3(BJ)": 2.09, "rev-vdW-DF2": 2.04, "RPBE": 0.87, "ωB97M-V on a cluster": 2.09}, "agreement": "The slab's 3 methods with dispersion agree on the sign, and span 0.15 eV, or 7% of r²SCAN+rVV10's value. RPBE, without dispersion, has the same sign as r²SCAN+rVV10."}], "rate_constants": {"about": "log₁₀ of rates in s⁻¹ over one saddle at one site, by harmonic transition-state theory. Each takes its method's energies, and r²SCAN+rVV10's quantum vibrations of the atoms that the zero-point terms cover, with those under 50 cm⁻¹ raised to that. The spread is that of the methods with dispersion. It isn't the whole error, since tunnelling, other paths, anharmonic motion and the other atoms' entropy are left out. None is given where a barrier is too low for the theory, or from a molecule that the method binds by under 3kT. They haven't been checked against measurements, and aren't rates of growth or etching.", "tables": [{"of": "From the gas over the saddle. It's for a free site and an ideal gas at 1 Torr, and holds while adsorbed molecules mostly desorb again. None is given where they would mostly fill the site. The products lie above this saddle, so the whole step can be far slower.", "rates": [{"celsius": 100, "log10_per_second": {"r²SCAN+rVV10": -2.9, "HSE06-D3(BJ)": -4.3, "rev-vdW-DF2": -3.3, "RPBE": -13.0, "ωB97M-V on a cluster": -6.1}, "spread_in_decades": 3.2}, {"celsius": 200, "log10_per_second": {"r²SCAN+rVV10": -2.1, "HSE06-D3(BJ)": -3.2, "rev-vdW-DF2": -2.4, "RPBE": -10.1, "ωB97M-V on a cluster": -4.7}, "spread_in_decades": 2.6}, {"celsius": 300, "log10_per_second": {"r²SCAN+rVV10": -1.6, "HSE06-D3(BJ)": -2.5, "rev-vdW-DF2": -1.8, "RPBE": -8.2, "ωB97M-V on a cluster": -3.7}, "spread_in_decades": 2.1}, {"celsius": 400, "log10_per_second": {"r²SCAN+rVV10": -1.2, "HSE06-D3(BJ)": -2.0, "rev-vdW-DF2": -1.4, "RPBE": -6.8, "ωB97M-V on a cluster": -3.0}, "spread_in_decades": 1.8}]}, {"of": "From the adsorbed complex over the saddle. The molecule can desorb instead, so this doesn't rank gases by how readily they react. The products lie above this saddle, so the whole step can be far slower.", "rates": [{"celsius": 100, "log10_per_second": {"r²SCAN+rVV10": -2.5, "HSE06-D3(BJ)": -3.1, "rev-vdW-DF2": -2.4, "RPBE": -6.8, "ωB97M-V on a cluster": -4.4}, "spread_in_decades": 2.0}, {"celsius": 200, "log10_per_second": {"r²SCAN+rVV10": 0.5, "HSE06-D3(BJ)": 0.0, "rev-vdW-DF2": 0.6, "RPBE": -3.0, "ωB97M-V on a cluster": -1.0}, "spread_in_decades": 1.6}, {"celsius": 300, "log10_per_second": {"r²SCAN+rVV10": 2.4, "HSE06-D3(BJ)": 2.0, "rev-vdW-DF2": 2.5, "RPBE": -0.4, "ωB97M-V on a cluster": 1.2}, "spread_in_decades": 1.3}, {"celsius": 400, "log10_per_second": {"r²SCAN+rVV10": 3.7, "HSE06-D3(BJ)": 3.4, "rev-vdW-DF2": 3.8, "RPBE": 1.3, "ωB97M-V on a cluster": 2.7}, "spread_in_decades": 1.1}]}]}, "notes": ["HSE06-D3(BJ)'s exact exchange is on VASP's coarser grid (PRECFOCK = Fast). "], "states": {"about": "All of these are r²SCAN+rVV10's, unless a key names another method. An atom's number is its place in the cell, and a bonded neighbour is any atom within about 1.3 times the sum of the covalent radii, which at a saddle can be a mere contact. Energies count from the surface before the step, with any arriving gas far away. An imaginary wavenumber is from DFT's curvature along a direction that the optimiser's model gave, so its size is roughly a lower limit. Stiff vibrations are the harmonic ones above 1300 cm⁻¹, of the atoms around the reacting bonds alone. A slab's gap and edges are those of the whole thin slab at its k-points, surface states and underside included, so they aren't the material's own. Where a molecule has no bound empty level, its LUMO is a state of its box. The dipole is the whole cell's, and is positive where its positive end is on top. Bader's charges are from VASP's smooth valence density, in basins that critic2 found, and in tests lay up to 0.23 e from those of our DFT code (about 6% of Si's, and 10% of H's). Bader's charges are left out where their basins were doubtful, and on a slab with covalent bonds between like atoms, where their signs can mislead. Hirshfeld's are on another scale, and are usually several times smaller. ", "in_order": [{"state": "the surface before the step", "is": "a minimum", "lengths_Å": {"H103–O119": 1.79, "O100–H103": 0.98, "Pd112–O115": 1.95, "Pd112–O119": 1.99}, "stiff_vibrations_per_cm": [1380, 1513, 3506, 3771], "bonded_neighbours_Å": {"O100": "H103 0.98, Si76 1.63", "H103": "O100 0.98", "Pd112": "O115 1.95, O119 1.99, O98 1.99, O105 2.16", "O115": "C114 1.27, Pd112 1.95", "O119": "C117 1.30, Pd112 1.99"}, "hirshfeld_charges_e": {"O100": -0.29, "H103": 0.1, "O115": -0.17, "O119": -0.21}, "gap_eV": {"r²SCAN+rVV10": 2.65, "HSE06-D3(BJ)": 4.13}, "band_edges_from_the_vacuum_eV": {"r²SCAN+rVV10": {"highest_filled": -5.84, "lowest_empty": -3.2}, "HSE06-D3(BJ)": {"highest_filled": -6.68, "lowest_empty": -2.55}}, "dipole_e_Å": 0.68}, {"state": "the arriving gas", "is": "a molecule of H₂O", "lengths_Å": {"O127–H128": 0.96}, "stiff_vibrations_per_cm": [1629, 3778, 3882], "bonded_neighbours_Å": {"O127": "H128 0.96, H129 0.96", "H128": "O127 0.96"}, "bader_charges_e": {"O127": -1.25, "H128": 0.62}, "hirshfeld_charges_e": {"O127": -0.31, "H128": 0.15}, "homo_lumo_gap_eV": {"r²SCAN+rVV10": 7.19, "HSE06-D3(BJ)": 7.95}}, {"state": "the adsorbed complex", "is": "a minimum off the path, the lowest that was found with the gas whole, which may lie at another site", "energy_eV": -0.83, "lengths_Å": {"O127–H128": 0.98, "O127–H109": 1.57, "H128–O104": 1.98}, "stiff_vibrations_per_cm": [1354, 1384, 1516, 1652, 2767, 3447, 3543, 3778], "bonded_neighbours_Å": {"O104": "H108 0.99, Si81 1.64", "H109": "O105 1.02", "O127": "H129 0.97, H128 0.98", "H128": "O127 0.98"}, "hirshfeld_charges_e": {"O104": -0.29, "H109": 0.11, "O127": -0.22, "H128": 0.14}, "gap_eV": {"r²SCAN+rVV10": 2.77, "HSE06-D3(BJ)": 4.19}, "dipole_e_Å": 0.46}, {"state": "the path's start", "is": "a minimum", "energy_eV": -0.27, "lengths_Å": {"Pd112–O127": 2.09, "H128–O100": 1.59, "H103–O119": 2.33, "O127–H128": 1.01, "O100–H103": 0.97, "Pd112–O115": 1.95, "Pd112–O119": 1.99}, "other_bonds_since_the_reactants": "O105–Pd112 parted"}, {"state": "the saddle", "is": "a saddle", "energy_eV": 0.33, "lengths_Å": {"Pd112–O127": 2.01, "H128–O100": 1.08, "H103–O119": 1.13, "O127–H128": 1.41, "O100–H103": 1.34, "Pd112–O115": 1.98, "Pd112–O119": 2.04}, "angles_deg": {"H128–O127–Pd112": 103, "O115–Pd112–O127": 172, "O119–Pd112–O127": 82, "O127–H128–O100": 160, "H103–O100–H128": 86, "O100–H103–O119": 158, "Pd112–O119–H103": 105}, "imaginary_wavenumber_per_cm": 504, "stiff_vibrations_per_cm": [1379, 1448, 1536, 1745, 2082, 3185, 3753], "bonded_neighbours_Å": {"O100": "H128 1.08, Si76 1.66", "H103": "O119 1.13", "Pd112": "O115 1.98, O98 2.00, O127 2.01, O119 2.04", "O115": "C114 1.26, Pd112 1.98", "O119": "H103 1.13, C117 1.33, Pd112 2.04", "O127": "H129 0.97, Pd112 2.01", "H128": "O100 1.08"}, "bader_charges_e": {"O100": -1.47, "H103": 0.67, "Pd112": 0.96, "O115": -1.07, "O119": -1.19, "O127": -1.17, "H128": 0.67}, "hirshfeld_charges_e": {"O100": -0.25, "H103": 0.12, "O115": -0.17, "O119": -0.14, "O127": -0.24, "H128": 0.1}, "gap_eV": {"r²SCAN+rVV10": 2.77, "HSE06-D3(BJ)": 4.27}, "dipole_e_Å": 0.63, "other_bonds_since_the_reactants": "O105–Pd112 parted"}, {"state": "the path's end", "is": "a minimum", "energy_eV": 0.32, "lengths_Å": {"Pd112–O127": 1.99, "H128–O100": 1.03, "H103–O119": 1.04, "O127–H128": 1.53, "O100–H103": 1.55, "Pd112–O115": 1.99, "Pd112–O119": 2.05}, "stiff_vibrations_per_cm": [1302, 1354, 1525, 1545, 2403, 2686, 3123, 3752], "bonded_neighbours_Å": {"O100": "H128 1.03, Si76 1.65", "H103": "O119 1.04", "Pd112": "O115 1.99, O98 1.99, O127 1.99, O119 2.05", "O115": "C114 1.26, Pd112 1.99", "O119": "H103 1.04, C117 1.34, Pd112 2.05", "O127": "H129 0.97, Pd112 1.99", "H128": "O100 1.03"}, "bader_charges_e": {"O100": -1.49, "H103": 0.68, "Pd112": 0.96, "O115": -1.08, "O119": -1.2, "O127": -1.17, "H128": 0.68}, "hirshfeld_charges_e": {"O100": -0.27, "H103": 0.13, "O115": -0.17, "O119": -0.12, "O127": -0.26, "H128": 0.1}, "gap_eV": {"r²SCAN+rVV10": 2.73, "HSE06-D3(BJ)": 4.12}, "dipole_e_Å": 0.71, "other_bonds_since_the_reactants": "O105–Pd112 parted"}, {"state": "the surface after the step", "is": "a minimum", "lengths_Å": {"Pd112–O127": 1.95, "H128–O100": 0.98, "O127–H128": 1.87}, "stiff_vibrations_per_cm": [3164, 3471, 3764], "bonded_neighbours_Å": {"O100": "H128 0.98, Si76 1.60", "Pd112": "O127 1.95, O98 2.01, O67 2.10, O70 2.14, Si74 2.52", "O127": "H129 0.97, Pd112 1.95", "H128": "O100 0.98"}, "bader_charges_e": {"O100": -1.48, "Pd112": 0.85, "O127": -1.13, "H128": 0.68}, "hirshfeld_charges_e": {"O100": -0.3, "O127": -0.28, "H128": 0.13}, "gap_eV": {"r²SCAN+rVV10": 2.03, "HSE06-D3(BJ)": 3.68}, "band_edges_from_the_vacuum_eV": {"r²SCAN+rVV10": {"highest_filled": -6.83, "lowest_empty": -4.8}, "HSE06-D3(BJ)": {"highest_filled": -7.88, "lowest_empty": -4.2}}, "dipole_e_Å": -0.31, "other_bonds_since_the_reactants": "O67–Pd112 and O70–Pd112 formed, and O105–Pd112 parted"}, {"state": "the leaving gas", "is": "a molecule of C₅H₈O₂", "lengths_Å": {"H103–O119": 1.03}, "stiff_vibrations_per_cm": [1334, 1553, 1632, 2613], "bonded_neighbours_Å": {"H103": "O119 1.03", "O115": "C114 1.25", "O119": "H103 1.03, C117 1.32"}, "bader_charges_e": {"H103": 0.69, "O115": -1.19, "O119": -1.24}, "hirshfeld_charges_e": {"H103": 0.11, "O115": -0.23, "O119": -0.17}, "homo_lumo_gap_eV": {"r²SCAN+rVV10": 4.07, "HSE06-D3(BJ)": 4.95}}]}, "structures": {"about": "Positions in Å of the reacting groups and the atoms that hold them, with the vacuum along +z. The slab is periodic in its plane, so two bonded atoms may be printed a cell apart. The minima and saddles are r²SCAN+rVV10's.", "the path's start": "Si76 -0.49 1.00 12.34; O98 3.25 -1.54 14.04; O100 -0.49 1.45 13.94; H103 -0.99 0.85 14.50; Pd112 1.51 -1.35 15.04; C113 0.60 -5.28 16.17; C114 0.46 -3.81 15.93; O115 1.40 -3.29 15.24; C116 -0.68 -3.17 16.44; C117 -1.02 -1.84 16.31; C118 -2.40 -1.37 16.68; O119 -0.25 -0.92 15.84; H120 0.39 -5.52 17.22; H121 -0.15 -5.80 15.56; H122 1.58 -5.64 15.88; H123 -1.41 -3.82 16.90; H124 -2.34 -0.45 17.27; H125 -2.95 -2.13 17.23; H126 -2.95 -1.13 15.77; O127 1.69 0.73 15.12; H128 0.89 1.12 14.66; H129 1.60 0.95 16.06", "the saddle": "Si76 -0.48 1.00 12.42; O98 3.27 -1.62 14.08; O100 -0.44 1.25 14.05; H103 -0.64 0.18 14.82; Pd112 1.51 -1.25 14.94; C113 0.23 -5.04 16.26; C114 0.20 -3.60 15.85; O115 1.22 -3.18 15.23; C116 -1.00 -2.88 16.14; C117 -1.32 -1.59 15.83; C118 -2.70 -1.05 15.84; O119 -0.39 -0.71 15.47; H120 0.16 -5.11 17.35; H121 -0.65 -5.55 15.85; H122 1.14 -5.52 15.91; H123 -1.81 -3.48 16.52; H124 -2.76 -0.12 16.40; H125 -3.41 -1.77 16.24; H126 -3.00 -0.82 14.81; O127 1.78 0.75 14.94; H128 0.57 1.24 14.42; H129 1.83 0.98 15.87", "the path's end": "Si76 -0.48 1.00 12.42; O98 3.29 -1.62 14.07; O100 -0.46 1.29 14.04; H103 -0.65 0.06 14.96; Pd112 1.55 -1.27 14.96; C113 0.28 -5.10 16.21; C114 0.25 -3.66 15.83; O115 1.26 -3.22 15.22; C116 -0.96 -2.95 16.13; C117 -1.30 -1.66 15.85; C118 -2.68 -1.13 15.85; O119 -0.35 -0.76 15.54; H120 0.10 -5.21 17.28; H121 -0.54 -5.62 15.69; H122 1.23 -5.56 15.93; H123 -1.77 -3.57 16.48; H124 -2.78 -0.26 16.50; H125 -3.40 -1.90 16.15; H126 -2.95 -0.80 14.83; O127 1.80 0.71 14.98; H128 0.50 1.28 14.42; H129 1.90 0.92 15.91"}, "notes_on_the_results": {"doubts": ["The path's start lies 0.56 eV above the adsorbed complex. No path up to it was converged, so a higher saddle may lie there. Or a much easier way may start from that complex.", "This path's product lies 1.0 eV above the lowest that was found in r²SCAN+rVV10, so the rise to it is this path's alone, and the step's may be far lower."]}, "run_times": ["search for the lowest product with the learned potential PET-MAD and D3(BJ), 2 runs (129 to 141 atoms): 525 to 769 s each on 16 vCPUs (Intel Xeon).", "first guesses at the step's saddles with the learned potential PET-MAD and D3(BJ), 2 runs (129 to 141 atoms): 546 to 609 s each on 16 vCPUs (AMD EPYC, Intel Xeon).", "relaxations with a learned potential, and not DFT, 3 runs (114 to 129 atoms): 35 to 54 s each on one shared H100.", "checks of the proposed structures with the learned potential PET-MAD and D3(BJ), 3 runs (129 to 141 atoms): 87 to 965 s each on 8 vCPUs (AMD EPYC, Intel Xeon).", "search for the step's paths with the learned potential PET-MAD and D3(BJ) (129 atoms): 8,075 s on 16 vCPUs (AMD EPYC).", "searches for saddles and their ends with a learned potential, and not DFT, 3 runs (129 atoms): 16 to 445 s each on one shared H100.", "single points of a molecule or a capped cluster in HSE06-D3(BJ), ωB97M-V, r²SCAN+rVV10, in a triple-zeta basis, in PySCF, 4 runs (37 to 40 atoms): 462 to 1,477 s each on 32 vCPUs (AMD EPYC).", "single points of a molecule or a capped cluster in HSE06-D3(BJ), ωB97M-V, r²SCAN+rVV10, in a triple-zeta basis, in PySCF, 2 runs (3 to 15 atoms): 15 to 88 s each on 8 vCPUs (AMD EPYC, Intel Xeon).", "single points of a molecule or a capped cluster in HSE06-D3(BJ), ωB97M-V, r²SCAN+rVV10, in a triple-zeta basis, in PySCF (25 atoms): 272 s on 16 vCPUs (AMD EPYC)."]}